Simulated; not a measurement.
{"formula": "Li2O", "space_group": "Fm-3m", "property": "the elastic constants, and the bulk, shear and Young's moduli, in a hybrid", "method": {"name": "small strains in a hybrid, starting from the crystal as relaxed in B3LYP", "program": "dft", "run_in": "B3LYP", "as_run": ["The DFT code strained the relaxed crystal in B3LYP. Its stresses are corrected for a coarse k-mesh by runs of r²SCAN."], "in_general": "The crystal is strained slightly along each independent direction, in the hybrid that relaxed it and its own magnetic order. Each cell's atoms are relaxed on a coarse k-mesh, and r²SCAN's change of stress on a fine one corrects for that, except in a magnetic or correlated insulator, or where a strain nearly closes r²SCAN's gap. The moduli are Hill's means at 0 K. The DFT code relaxes the crystal and each strained cell's atoms, and gives the stresses. Our own scripts combine them and fit the constants."}, "notes": ["The DFT code strained the relaxed crystal in B3LYP. Its stresses are corrected for a coarse k-mesh by runs of r²SCAN."], "structure": {"cell": {"a": 4.582}, "sites": [["Li", "8c", 0.25, 0.25, 0.25], ["O", "4a", 0, 0, 0]], "relaxed_in": "B3LYP", "starting_structure": "a measured one from the Crystallography Open Database"}, "values": {"bulk_modulus_in_GPa": 87, "shear_modulus_in_GPa": 74, "Young's_modulus_in_GPa": 174}, "notes_on_the_results": {"notes": ["Elastic constants in GPa (atoms relaxed under strains of about 1%): C₁₁ = 219, C₁₂ = 20.6, C₄₄ = 61.4.", "A polycrystal, by Hill's mean: bulk modulus 86.7 GPa, shear modulus 74.5 GPa, Young's modulus 174 GPa, Poisson's ratio 0.17.", "Held at the hybrid's lattice and not its own, and with its atoms relaxed, r²SCAN gives a bulk modulus of 85.1 GPa and a shear modulus of 74.9 GPa."]}, "run_times": {"this_calculation": ["r²SCAN relaxation in a fixed cell for the elastic constants, 3 runs (3 atoms, 9×9×9 k-mesh): from 1 s (1 step) to 4 s (3 steps) on 4 vCPUs (AMD EPYC), summing to 7 s.", "B3LYP relaxation in a fixed cell for the elastic constants, 2 runs (3 atoms, 5×5×5 k-mesh, 3 steps): 4 to 5 s each on 16 vCPUs.", "r²SCAN single point for the elastic constants, 4 runs (3 atoms): from 1 s (5×5×5 k-mesh) to 1 s (9×9×9 k-mesh) on 4 vCPUs (AMD EPYC), summing to 4 s.", "Together these used 3.1 vCPU-minutes."]}}